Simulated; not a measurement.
{"formula": "BaBe(PO4)F", "space_group": "Cc", "property": "effective masses", "method": {"name": "r²SCAN without spin–orbit coupling or phonons, as the bare bands' conductivity masses, averaged over each edge's carriers at 300 K", "program": "The DFT code and BoltzTraP2 26.3.1", "known_error": "We have no test on bands as narrow as its holes', whose masses depend strongly on the functional, and whose real carriers often hop as small polarons, while in our tests the electrons' masses of 12 semiconductors were 8% off HSE06's."}, "notes": ["A carrier's mass is the harmonic mean over directions.", "The distance to the next band is the least at one k-point, among the states within 0.1 eV of the edge.", "Coordinates of k are in the reciprocal axes of the conventional cell.", "The remaining notes are on the crystal's structure and ground state.", "The gap in r²SCAN is typically 20 to 30% too narrow, by our tests."], "values": {"electron_mass_mₑ": 0.5, "electron_masses_by_direction_mₑ": {"along b": 0.46, "at 5° from the normal to the ab plane": 0.51, "at 5° from a": 0.54}, "electron_density_of_states_mass_mₑ": 0.49, "effective_density_of_conduction_states_at_300_K_per_cm3": 8.7e+18, "conduction_bottom_at": "Γ", "distance_to_the_next_conduction_band_eV": 0.62, "hole_mass_mₑ": 11, "hole_masses_by_direction_mₑ": {"at 4° from a": 7.6, "along b": 9.7, "at 4° from the normal to the ab plane": 25}, "hole_density_of_states_mass_mₑ": 21, "effective_density_of_valence_states_at_300_K_per_cm3": 2.4e+21, "valence_top_at": "near k = (0.39, 0.47, 0.09)", "distance_to_the_next_valence_band_eV": 0.0}, "structure": {"cell": {"a": 6.888, "b": 6.891, "c": 9.053, "beta": 111.98}, "sites": [["Ba", "4a", 0, 0.1255, 0], ["Be", "4a", 0.0933, 0.3831, 0.6643], ["P", "4a", 0.4303, 0.1362, 0.8349], ["O", "4a", 0.0075, 0.4354, 0.8029], ["O", "4a", 0.0871, 0.2067, 0.3406], ["O", "4a", 0.2148, 0.1767, 0.7023], ["O", "4a", 0.3985, 0.1256, 0.9951], ["F", "4a", 0.2468, 0.4558, 0.153]], "relaxed_in": "r²SCAN", "starting_structure": "a measured one from the Crystallography Open Database"}, "ground_state": {"method": "r²SCAN", "program": "dft", "energy_above_hull_meV_per_atom": 0, "magnetic_order": "none"}, "notes_on_the_results": {"notes": ["The remaining notes are on the crystal's structure and ground state.", "The crystal's relaxation began in space group P1 with 16 atoms in the primitive cell, and ended within 0.03 Å of the higher symmetry of space group Cc."]}, "run_times": {"this_property": ["r²SCAN single point with band energies, 5 runs (16 atoms, 48 k-points): from 12 s (bands at 142 k-points) to 23 s (bands at 320 k-points) on 16 vCPUs, summing to 79 s.", "r²SCAN single point with band energies (16 atoms, 48 k-points, bands at 1 k-point): 12 s on 4 vCPUs (AMD EPYC).", "BoltzTraP2, band interpolation and Boltzmann transport (16 atoms, 5 bands, 638 irreducible k-points): 10 s on 4 vCPUs (Intel Xeon).", "Together these used 23 vCPU-minutes."]}}